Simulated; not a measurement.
{"formula": "CuNiTe", "space_group": "F-43m", "property": "plasma frequency and Fermi velocity", "method": {"name": "r²SCAN", "program": "The DFT code and BoltzTraP2 26.3.1", "known_error": "In our tests on 28 metals, its plasma frequencies missed the measured ones by 13% in the median and were mostly too high, most of all in the magnets Fe and FeSn, at 1.7 and 2.6 times the measured."}, "notes": ["BoltzTraP2 interpolated the bands from 145 irreducible k-points. The sums over the Fermi surface are at 300 K, without spin–orbit coupling. The plasma frequency is Drude's, unscreened. All electrons are taken to have one mean free path λ, which isn't calculated. Correlations that make electrons heavier are left out."], "values": {"plasma_frequency_eV": 5.68, "rms_fermi_velocity_1e5_m_per_s": 6.34, "resistivity_times_mean_free_path_1e-16_ohm_m2": 9.81}, "structure": {"cell": {"a": 5.826}, "sites": [["Cu", "4a", 0, 0, 0], ["Ni", "4c", 0.25, 0.25, 0.25], ["Te", "4b", 0.5, 0.5, 0.5]], "relaxed_in": "r²SCAN", "starting_structure": "a calculated one from the Open Quantum Materials Database"}, "ground_state": {"method": "r²SCAN", "program": "dft", "energy_above_hull_meV_per_atom": 63, "magnetic_order": "none"}, "notes_on_the_results": {"notes": ["On their own k-mesh, these sums have 0.51 states per eV and atom at the Fermi level."]}, "run_times": {"this_property": ["r²SCAN single point with band energies, 3 runs (3 atoms, 1,024 k-points): from 7 s (bands at 56 k-points) to 11 s (bands at 320 k-points) on 4 vCPUs (AMD EPYC), summing to 26 s.", "BoltzTraP2, band interpolation and Boltzmann transport, 2 runs (3 atoms, 3 bands): 9 s (56 irreducible k-points) and 10 s (145 irreducible k-points) on 4 vCPUs (AMD EPYC).", "Together these used 3.0 vCPU-minutes."]}}